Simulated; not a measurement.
{"formula": "Ca3Ge0.762Sn0.238O", "space_group": "Pm-3m", "property": "random alloy", "of": {"alloy": "Ca3Ge1-xSnxO", "x": 0.238}, "method": {"name": "r²SCAN on a special quasirandom cell of 105 atoms, at 0 K and without the entropy of mixing; the gap is HSE06's without spin–orbit coupling, self-consistent on one k-point, plus what a dense mesh adds in the end members, and with degenerate band edges averaged", "program": "The DFT code, and icet 4.0 for the arrangement", "known_error": "In our tests on 27 semiconductors to which it gave under 1 eV, HSE06 missed the measured gap by 0.2 eV on average; in 15 alloys, mostly of tetrahedral semiconductors, its bowing was 0.2 eV off on average."}, "notes": ["In our tests two codes' mixing energies differed by up to 1.3 meV per atom, which here would be 0.04 eV in the interaction parameter.", "The distances are means over each shared site's 12 nearest atoms."], "caution": "Some of these results are doubtful; see the notes after them.", "values": {"band_gap_eV": 0.45, "band_gap_with_spin_orbit_eV": null, "gap_type": "direct", "valence_top_at": "Γ", "conduction_bottom_at": "Γ", "bowing_at_this_x_eV": 0.01, "end_members_gaps_in_this_structure_eV": {"Ca3GeO": 0.48, "Ca3SnO": 0.37}, "mixing_energy_meV_per_atom": 2.1, "interaction_parameter_eV_per_shared_site": 0.057, "formation_energy_eV_per_atom": -1.755, "density_g_per_cm3": 3.45, "volume_Å3_per_atom": 21.18, "volume_above_vegards_law_percent": 0.0, "mean_nearest_neighbour_distances_Å": {"Ca–Ge": 3.34, "Ca–Sn": 3.37}}, "structure": {"cell": {"a": 4.731}, "sites": [["Ca", "3c", 0, 0.5, 0.5], [{"Ge": 0.762, "Sn": 0.238}, "1a", 0, 0, 0], ["O", "1b", 0.5, 0.5, 0.5]], "relaxed_in": "r²SCAN", "starting_structure": "one between the relaxed Ca3GeO and Ca3SnO, both begun in the structure of Ca3GeO, which is a calculated one from the Materials Project"}, "ground_state": {"method": "r²SCAN", "program": "dft", "energy_above_hull_meV_per_atom": 2}, "notes_on_the_results": {"notes": ["The gap with spin–orbit coupling has no value, since the coupling may have inverted r²SCAN's bands, whose gap is 0.21 eV without it. Taken as it stands, the coupling's change of −0.07 eV would give 0.38 eV.", "By a learned potential, Ca3GeO would distort in this structure and gain 2 meV per atom. Its energy and volume leave that out, while the alloy's cell was free to distort, so the mixing energy may be too low, and the departure from Vegard's law may be the distortion's.", "The structure is the supercell's average, in Ca3GeO's symmetry, and the atoms lie up to 0.07 Å from its sites. A learned potential took the relaxation's first steps, and DFT finished it.", "The formation energy is relative to fcc Ca, diamond Ge, grey Sn and O₂ molecules."]}, "run_times": {"this_property": ["r²SCAN single point, 4 runs (5 atoms): from 4 s (108 k-points, light settings) to 6 s (500 k-points) on 4 vCPUs (AMD EPYC), summing to 21 s.", "r²SCAN relaxation (5 atoms, 256 k-points, 3 steps): 6 s on 4 vCPUs (AMD EPYC).", "r²SCAN single point with band energies, 4 runs (5 atoms, 256 k-points): from 5 s (bands at 2 k-points) to 8 s (bands at 55 k-points) on 4 vCPUs (AMD EPYC), summing to 23 s.", "The learned potential PET-MAD, first guess at the structure, which DFT may not use (5 atoms): 12 s on 4 vCPUs (AMD EPYC).", "r²SCAN single point, 6 runs (5 atoms): from 5 s (5×5×5 k-mesh, light settings) to 11 s (168 k-points) on 4 vCPUs (Intel Xeon), summing to 45 s.", "r²SCAN relaxation (5 atoms, 256 k-points, 4 steps): 8 s on 4 vCPUs (Intel Xeon).", "r²SCAN relaxation (105 atoms, 2×2×2 k-mesh, 4 steps): 2.7 min on 16 vCPUs (Intel Xeon).", "r²SCAN single point with band energies, 6 runs (5 atoms): from 4 s (256 k-points, bands at 3 k-points) to 11 s (256 k-points, bands at 72 k-points) on 4 vCPUs (Intel Xeon), summing to 39 s.", "r²SCAN single point with band energies (105 atoms, 1 k-point, bands at 1 k-point): 44 s on 16 vCPUs (Intel Xeon).", "The learned potential PET-MAD, relaxations of the shaken end members, with the choice of their supercell (105 atoms): 1.9 min on 4 vCPUs (Intel Xeon).", "HSE06 single point with band energies, 4 runs (5 atoms, bands at 1 k-point): from 5 s to 16 s (both of those: 128 k-points) on 16 vCPUs (AMD EPYC), summing to 35 s.", "icet and the learned potential PET-MAD, search for a special quasirandom structure, and its relaxation to start DFT from (105 atoms): 34 s on 4 vCPUs (Intel Xeon).", "r²SCAN+SOC single point with band energies, 2 runs (5 atoms, 21 k-points, bands at 1 k-point): 7 to 11 s each on 4 vCPUs (Intel Xeon).", "r²SCAN+SOC single point with band energies (105 atoms, 1 k-point, bands at 1 k-point): 67 s on 16 vCPUs (AMD EPYC).", "HSE06 single point with unfolded bands (105 atoms, 1 k-point, bands at 1 k-point): 35 min on 32 vCPUs (Intel Xeon).", "Together these used 20 vCPU-hours.", "Its runs, timed or not, include those on its pure end members."]}}